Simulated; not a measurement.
{"formula": "LiSrBO3", "space_group": "P2_1/c", "property": "relaxed structure and ground state", "method": {"name": "RPBE", "program": "dft", "in_general": "The crystal is relaxed with density functional theory in a plane-wave PAW code, using RPBE, a GGA functional, with spin. DFT starts from a learned potential's guess (PET-MAD or PET-OMat) where that lies near the starting structure, and from the starting structure too where the guess goes far. A few collinear magnetic orders are tried wherever a moment survives, and the relaxation keeps the starting symmetry unless such an order lowers it. All this is at 0 K, for perfectly ordered crystals, without zero-point energy, spin–orbit coupling, a Hubbard U or long-range dispersion forces."}, "values": {"volume_Å3_per_atom": 12.68, "density_g_per_cm3": 3.35, "formation_energy_eV_per_atom": -2.514, "band_gap_eV": 4.42, "least_direct_gap_eV": 4.63, "magnetic_order": "none"}, "structure": {"cell": {"a": 6.819, "b": 6.743, "c": 8.025, "beta": 124.43}, "sites": [["Li", "4e", 0.0885, 0.0982, 0.1885], ["Sr", "4e", 0.3394, 0.618, 0.128], ["B", "4e", 0.2381, 0.1273, 0.9269], ["O", "4e", 0.0659, 0.0994, 0.7198], ["O", "4e", 0.2536, 0.5092, 0.5652], ["O", "4e", 0.3895, 0.2092, 0.4931]], "relaxed_in": "RPBE", "starting_structure": "a measured one from the Crystallography Open Database", "before_relaxation": {"space_group": "P2_1/c", "cell": {"a": 6.48, "b": 6.68, "c": 7.702, "beta": 123.11}, "sites": [["Li", "4e", 0.0928, 0.0914, 0.193], ["Sr", "4e", 0.3344, 0.6238, 0.1324], ["B", "4e", 0.2384, 0.1326, 0.927], ["O", "4e", 0.0618, 0.1105, 0.7178], ["O", "4e", 0.2596, 0.5103, 0.5633], ["O", "4e", 0.3867, 0.2007, 0.494]]}}, "measured": ["Measured at an unlisted temperature: a = 6.480 Å, b = 6.680 Å, c = 7.702 Å and β = 123.11° (Cheng et al., Chemistry of Materials 13, 1841, 2001; COD 4001744). The relaxed volume is 9.0% larger. In the measured cell, the relaxed fractional coordinates put every atom within 0.08 Å of its measured place."], "notes_on_the_results": {"notes": ["Relaxed LiSrBO₃: space group P2_1/c, 24 atoms in the primitive cell, 12.68 Å³ per atom, 3.35 g/cm³", "Neighbours: Li has 5 O at 2.01 to 2.25 Å. Sr has 7 O at 2.56 to 2.78 Å. B has 3 O (1 at 1.39 and 2 at 1.40 Å). O1 has 1 B at 1.40 Å, 2 Li at 2.07 Å and 2 Sr at 2.59 and 2.78 Å. O2 has 1 B at 1.40 Å, 2 Li at 2.01 and 2.14 Å and 2 Sr at 2.57 and 2.60 Å. O3 has 1 B at 1.39 Å, 1 Li at 2.25 Å and 3 Sr (1 at 2.56, 1 at 2.60 and 1 at 2.77 Å). The shortest Li–B distance is 2.41 Å, Li–Li 2.87 Å, Sr–B 3.07 Å, Li–Sr 3.20 Å and Sr–Sr 3.89 Å.", "Formation energy: −2.514 eV per atom, from bcc Li (space group Im-3m), fcc Sr (space group Fm-3m, ferromagnetic in RPBE, unlike the real metal), α-rhombohedral B (space group R-3m) and O₂ molecules.", "Magnetism: no moments survive from a start with parallel spins.", "Band gap (RPBE): 4.42 eV, indirect, from the zone-boundary point k = (0.5, 0, 0) to Γ. The least direct gap is 4.63 eV, at a point near k = (0.02, 0, 0.07). Here k is in the reciprocal axes of the conventional cell."]}, "run_times": {"this_calculation": ["The learned potential PET-MAD, first guess at the structure, which DFT may not use (24 atoms): 10 s on 4 vCPUs (Intel Xeon).", "RPBE single point (24 atoms, 36 k-points, spin-polarised): 10 s on 4 vCPUs (AMD EPYC).", "RPBE single point (24 atoms, 150 k-points): 6 s on 16 vCPUs (AMD EPYC).", "RPBE relaxation (24 atoms, 36 k-points, 8 steps): 6 s on 16 vCPUs (AMD EPYC).", "RPBE single point with band energies (24 atoms, 36 k-points, bands at 85 k-points): 21 s on 16 vCPUs (AMD EPYC).", "RPBE single point with band energies, 2 runs (24 atoms, 36 k-points, bands at 10 k-points): 6 to 7 s each on 4 vCPUs (AMD EPYC).", "Together these used 11 vCPU-minutes."]}}